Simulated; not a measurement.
{"step": "Ti(CH3NCH2)(N(CH3)2)2(Cp)* → Ti(N(CH3)2)2(Cp)* + CH3NCH2*", "abbreviations": {"Cp": "cyclopentadienyl, C5H5"}, "face": "γ-TiAl(110)", "about": "Part of a network of reactions for the thermal atomic layer deposition of TiAl on itself. The slab was cut from the crystal at rev-vdW-DF2's lattice (a = 2.808, c = 4.064 Å), and is 8.4 Å thick, with its lowest 57% of atoms held and Al outermost. Its indices are those of the usual four-atom cell, whose a is √2 times that one. In rev-vdW-DF2 it had the lowest surface energy, by only 1 to 3%, of 8 endings of 5 low-index faces that aren't polar, each in its smallest cell, at chemical potentials midway between those of the film's equilibria with its two neighbouring solids. In rev-vdW-DF2's tests of this slab with Cl, CO and an adatom, a finer k-mesh than the energies' moved an energy of adsorption by up to 0.02 eV (1.3%), a wider cell (where the site was the same) by 0.02 eV (1.4%), and more held layers by 0.09 eV (6.0%), where the percentages are of those energies' mean size. The film is taken to be this form of the crystal, though it may grow in another, or be amorphous. The clean slab has no moment in rev-vdW-DF2, but r²SCAN+rVV10 has a magnetic state that is 5 meV an atom lower, which isn't used.", "method": "Plane-wave PAW DFT in our DFT code. rev-vdW-DF2 made the structures and vibrations, from starts that learned potentials proposed, and r²SCAN+rVV10, optB88-vdW and RPBE are single points on those structures. optB88-vdW is close kin to rev-vdW-DF2, so their agreement shows little, and RPBE has no dispersion, so it binds large fragments too weakly. A star marks what is adsorbed. Each fragment is alone in its cell on a clean face, where a film that grows is crowded and rough. Energies are electronic, with no zero-point energy unless they say so. The slab is Al64Ti48, with its lowest 64 atoms held, in a cell of 1.83 nm² by 27.5 Å, with a dipole correction. Its k-mesh is 2×2 shifted for structures and 2×2 shifted for energies, which are extrapolated from a Gaussian smearing of 0.2 eV. Each energy had a search for lower electronic states. rev-vdW-DF2's also tested for a magnet, and the other methods have spin only where it found one. Wavenumbers are with the slab held still, so by the reduced mass the stretch of a bond to one of its atoms is too low, by up to about half where that atom is much the lighter. Reactants and products are each at their lowest found, and apart, from runs that aren't among those timed here. Atoms count as bonded within 1.22 times the sum of their covalent radii plus 0.1 Å, and hollows of different stacking aren't told apart.", "search": "The learned potential PET-MAD began 18 scans and 40 guesses with the bonds half made, and refined the lowest, which it also tried at 24 other places. Another learned potential climbed from 32 copies of the lowest tops. DFT tried 1 of the lowest paths, and a lower one may exist. Moves between sites and conformers are taken to be faster than the step. One calculator jumped between all these structures, which is the likely cause of any warning on its trajectory's energy.", "known_errors": ["Against 15 barriers of small molecules on Ru, Rh, Ir and NiAl, derived from measurements (three are those of functionals that match molecular beams, one of them RPBE), the mean absolute error was 0.41 eV (46% of the mean size) in rev-vdW-DF2, 0.50 (55%) in r²SCAN+rVV10, 0.35 (39%) in optB88-vdW and 0.16 (18%) in RPBE. On average rev-vdW-DF2 put the 7 from the gas 0.56 eV (77%) too low, the 5 splittings on the surface 0.29 eV (31%) too low and the 3 recombinations 0.28 eV (22%) too high. In rev-vdW-DF2, 29 differences between them of over 0.2 eV (0.87 on average) were 58% off, and 86% had the right sign. So rev-vdW-DF2 missed our pass mark (0.2 eV and 25%, with differences under 50% off and 85% right in sign). RPBE met it. Trends between faces are barely tested. No measured case had a halogen, a precursor or a large ligand, or was on Mo or a silicide.", "In all 26 whole reactions that were checked against tabulated enthalpies (of metal halides, carbonyls and RuO₄), all four methods put the way from the gaseous precursor to the film too far uphill, by a mean 1.6 to 1.9 eV a molecule (47% to 57% of the mean size). Their spread doesn't show this error, and how it's shared among the steps is unknown.", "A random 162 steps were searched again on PET-MAD alone, about three times as hard and from another seed. In rev-vdW-DF2 its top was over 0.1 eV lower (about 14% of a typical barrier) in 24, and that much higher in 11. Only 10 of the lower ones were converged saddles that lead to the products, and those were at most 0.5 eV lower.", "As a test of the program alone, VASP made r²SCAN+rVV10 single points on the same structures for 1099 steps of smaller fragments without spin. Its barriers differed from our DFT code's by a mean 0.004 eV (0.6% of their mean size), and by at most 0.03."], "outcome": "The top is a saddle that was converged on DFT's forces, with a negative curvature along its mode. DFT relaxations from its two sides gave the structures before and after it. Those could stop at 0.05 eV/Å, so either may be a shelf and no true minimum.", "top_above_the_reactants_eV": {"rev-vdW-DF2": 0.4, "optB88-vdW": 0.41, "RPBE": 0.58}, "reaction_energy_eV": {"rev-vdW-DF2": -1.32, "r²SCAN+rVV10": -1.39, "optB88-vdW": -1.16, "RPBE": -0.88, "range": "0.51 eV, 43% of their mean size (0.23 eV without RPBE)", "signs": "agree"}, "rates": {"about": "By transition-state theory, at kT/h over the highest in free energy of the top and the two sides, with no tunnelling, diffusion or count of equivalent paths. Where two fragments meet, a constant is per site, and is to be multiplied by both coverages. The adsorbate's atoms vibrate harmonically on a rigid slab, with imaginary modes and those under 50 cm⁻¹ raised to that, which understates the entropy of what is loosely bound.", "°C": [200, 300, 400], "forward": {"rev-vdW-DF2_zero_point_change_to_the_top_eV": -0.02, "rev-vdW-DF2_prefactor_over_the_top_at_300_°C_per_s": "6.7e+11", "log10_rate_constant_per_s": {"rev-vdW-DF2": [7.8, 8.5, 8.9], "r²SCAN+rVV10": [7.3, 8.1, 8.6], "optB88-vdW": [7.7, 8.4, 8.9], "RPBE": [5.9, 6.9, 7.6], "range": [1.9, 1.6, 1.3], "range_without_RPBE": [0.5, 0.4, 0.3]}}, "backward": {"rev-vdW-DF2_zero_point_change_to_the_top_eV": 0.0, "rev-vdW-DF2_prefactor_over_the_top_at_300_°C_per_s": "3.1e+12", "log10_rate_constant_per_s": {"rev-vdW-DF2": [-5.9, -2.7, -0.4], "r²SCAN+rVV10": [-7.1, -3.7, -1.2], "optB88-vdW": [-4.2, -1.3, 0.8], "RPBE": [-3.0, -0.3, 1.6], "range": [4.1, 3.4, 2.8], "range_without_RPBE": [2.9, 2.4, 2.0]}}}, "in_rev-vdW-DF2": {"apart": {"Ti(CH3NCH2)(N(CH3)2)2(Cp)*": "C to 1 Al; N to 1 Al (×2)", "Ti(N(CH3)2)2(Cp)*": "Ti to 4 Al and 1 Ti; N to 1 Al (×2)", "CH3NCH2*": "C to 1 Al and 2 Ti; H to 1 Ti; N to 1 Al and 1 Ti"}, "along_the_path": {"before": {"eV_against_the_top_on_the_structures_mesh": -0.42, "parting_Ti1–N5_Å": 2.18, "bonded": "C to 1 Al; N to 1 Al (×3)"}, "top": {"eV_against_the_top_on_the_structures_mesh": 0.0, "parting_Ti1–N5_Å": 2.92, "bonded": "Ti to 2 Al; C to 1 Al and 1 Ti; H to 1 Ti; N to 1 Al (×3)"}, "after": {"eV_against_the_top_on_the_structures_mesh": -0.53, "parting_Ti1–N5_Å": 4.22, "bonded": "Ti to 3 Al and 1 Ti; C to 1 Al and 1 Ti; H to 1 Ti; N to 1 Al and 1 Ti; N to 1 Al (×2)"}}, "at_the_top": {"bonds_to_the_slab_Å": {"Ti1–Al(s)": [3.12, 3.14], "C2–Al(s)": [2.05], "C2–Ti(s)": [2.61], "H3–Ti(s)": [2.11], "N5–Al(s)": [1.88], "N14–Al(s)": [2.03], "N23–Al(s)": [2.0]}, "own_bonds_Å": {"C2–H3": 1.15, "C2–N5": 1.47, "N5–C6": 1.47, "Ti1–N14": 2.2, "C10–N14": 1.48, "N14–C15": 1.47, "Ti1–N23": 2.23, "C19–N23": 1.48, "N23–C24": 1.47, "Ti1–C28": 2.41, "Ti1–C30": 2.45, "C28–C30": 1.42, "Ti1–C32": 2.43, "C30–C32": 1.41, "Ti1–C34": 2.38, "C32–C34": 1.42, "Ti1–C36": 2.38, "C28–C36": 1.41, "C34–C36": 1.42}, "bader_charge_e": -2.06, "bader_charges_e": {"Ti1": 1.56, "C2": -0.43, "N5": -1.34, "C6": 0.31, "C10": 0.29, "N14": -1.33, "C15": 0.3, "C19": 0.29, "N23": -1.34, "C24": 0.29, "C28": -0.15, "C30": -0.12, "C32": -0.12, "C34": -0.14, "C36": -0.14}, "work_function_eV": {"clean": 4.27, "with_it": 3.6}, "d_band_centre_of_the_bonded_atoms_when_clean_eV": 1.13, "moment_of_the_cell_μB": 0.89, "largest_move_of_a_slab_atom_Å": 0.4, "wavenumbers_cm-1": "49i 56 68 70 103 110 129 154 168 171 189 196 207 212 221 228 240 251 257 264 271 284 291 305 309 324 335 339 395 427 452 461 483 504 555 585 589 593 788 795 807 829 836 881 882 885 891 898 1003 1008 1013 1031 1049 1056 1056 1062 1066 1068 1083 1092 1098 1109 1111 1116 1141 1186 1193 1201 1254 1372 1374 1379 1379 1381 1392 1398 1405 1408 1413 1421 1422 1424 1432 1435 1442 1443 1446 1456 1460 2421 2784 2820 2838 2853 2891 2894 2919 2927 2936 2941 2944 2973 3002 3010 3019 3067 3141 3146 3161 3166 3179", "structure_Å": "Ti1 0.00 0.00 2.57; C2 1.89 2.81 1.33; H3 2.78 3.46 1.02; H4 1.47 3.45 2.14; N5 2.37 1.51 1.79; C6 3.50 1.67 2.71; H7 4.31 2.26 2.24; H8 3.93 0.69 2.98; H9 3.21 2.19 3.64; C10 0.24 -3.25 2.95; H11 0.19 -3.16 4.05; H12 -0.76 -3.46 2.57; H13 0.87 -4.12 2.71; N14 0.81 -2.03 2.33; C15 2.24 -2.01 2.71; H16 2.75 -1.14 2.30; H17 2.35 -2.01 3.81; H18 2.77 -2.91 2.33; C19 -2.73 -1.73 2.72; H20 -2.53 -1.86 3.80; H21 -3.82 -1.73 2.56; H22 -2.33 -2.59 2.18; N23 -2.14 -0.47 2.20; C24 -3.05 0.62 2.61; H25 -4.07 0.45 2.19; H26 -3.18 0.66 3.70; H27 -2.69 1.59 2.26; C28 -0.74 1.45 4.35; H29 -1.49 2.20 4.17; C30 -0.96 0.12 4.82; H31 -1.92 -0.32 5.06; C32 0.29 -0.52 4.93; H33 0.46 -1.54 5.27; C34 1.29 0.40 4.53; H35 2.36 0.21 4.52; C36 0.65 1.62 4.18; H37 1.14 2.54 3.87; Al(s) -1.96 -0.59 0.22; Al(s) 0.52 -2.13 0.32; Ti(s) 2.68 3.41 -1.09; Al(s) 0.26 2.59 0.10; Al(s) 2.65 0.65 0.14"}}, "notes": ["Whatever has over nine atoms other than H is in a wider cell than the rest. Each energy is taken against its own cell's clean slab."], "doubts": ["Some of these results are doubtful; see the notes after them."], "notes_on_the_results": {"doubts": ["The top has a moment, but r²SCAN+rVV10 would make the whole slab a magnet. So that method ran without spin, and its energy includes rev-vdW-DF2's change with spin, of -0.17 eV.", "The top has a moment in RPBE that differs from rev-vdW-DF2's by over 2 μB, so that energy may include the slab's own magnetism.", "The top had the program's warning on its electronic state: unconfirmed state."]}, "run_times": ["a search for a fragment's poses with the learned potential PET-MAD (149 atoms): 1,530 s on 16 vCPUs (AMD EPYC).", "a search for a step's saddles with the learned potential PET-MAD (149 atoms): 2,679 s on 16 vCPUs (AMD EPYC).", "rev-vdW-DF2 search for a saddle and its ends in our DFT code, with the learned potential PET-MAD choosing the steps (149 atoms): 3,259 s on 16 vCPUs (Intel Xeon).", "rev-vdW-DF2 relaxation of a slab in our DFT code (112 atoms): 58 s on 16 vCPUs (AMD EPYC).", "rev-vdW-DF2 single point on a slab in our DFT code, with a search for lower electronic states, 4 runs (112 to 149 atoms): 32 to 944 s each on 16 vCPUs (AMD EPYC, Intel Xeon).", "r²SCAN+rVV10 single point on a slab in our DFT code, with a search for lower electronic states, 2 runs (112 to 149 atoms): 96 to 182 s each on 16 vCPUs (AMD EPYC).", "optB88-vdW single point on a slab in our DFT code, with a search for lower electronic states, 2 runs (112 to 149 atoms): 53 to 2,025 s each on 16 vCPUs (AMD EPYC, Intel Xeon).", "RPBE single point on a slab in our DFT code, with a search for lower electronic states, 2 runs (112 to 149 atoms): 35 to 1,101 s each on 16 vCPUs (AMD EPYC, Intel Xeon).", "searches for saddles and their ends with a learned potential, and not DFT (149 atoms): 12 s on one shared H100.", "rev-vdW-DF2 force constants of an adsorbate by finite differences in our DFT code, 7 runs (149 atoms): 1,511 to 3,738 s each on 16 vCPUs (AMD EPYC, Intel Xeon)."]}